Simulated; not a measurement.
{"formula": "NbNi12Ge3", "space_group": "P4/mmm", "property": "relaxed structure and formation energy", "method": {"name": "r²SCAN", "program": "dft", "known_error": "On alloys and other crystals with few anions or none in our tests, it missed measured formation enthalpies by 0.05 eV per atom and volumes by 1.5% on average. Its competing phases and elements may have used any of our builds. Put on one zero, their energies agreed within 0.13 meV per atom in nine of ten, but about one magnetic run in fifty ended in another state."}, "notes": ["A learned potential took the relaxation's first steps, and DFT finished it. No distortion of lower symmetry was looked for, except any that an order of spins or orbitals brings, so the crystal may be unstable against one.", "The hull is built from a list of measured and predicted phases of these elements, in the same method. Most of those were relaxed by a learned potential and then loosely by DFT, which in a few left the potential's cell as it was.", "In our tests the cohesive energies of 22 transition metals missed by 0.4 eV per atom on average, and a compound carries its elements' errors in proportion.", "The states at the Fermi level are averaged over about 0.1 eV.", "A label such as Ni1 counts that element's sites, in the structure's order.", "The formation energy is relative to bcc Nb, ferromagnetic fcc Ni and diamond Ge.", "Our list of phases has no other structure of this formula, so none was compared."], "values": {"formation_energy_eV_per_atom": -0.249, "energy_above_hull_meV_per_atom": 5, "cohesive_energy_eV_per_atom": 4.87, "band_gap_eV": 0.0, "states_at_fermi_level_per_eV_per_atom": 0.22, "unenhanced_sommerfeld_coefficient_mJ_per_K2_per_mol_of_atoms": 0.53, "density_g_per_cm3": 9.33, "volume_Å3_per_atom": 11.29, "magnetic_order": "none", "dimensions_of_bonding": 3, "is_polar": false, "nearest_neighbours_Å": {"Ni–Ge": 2.47, "Ni–Ni": 2.5, "Nb–Ni": 2.52}, "neighbours": {"Nb": "12 Ni (4 at 2.52 and 8 at 2.55 Å) [cuboctahedron]", "Ni1": "4 Nb at 2.52 Å and 8 Ni at 2.55 Å [cuboctahedron]", "Ni2 and Ni3": "8 Ni at 2.50 to 2.51 Å and 4 Ge at 2.52 Å [cuboctahedron]", "Ni4": "8 Ni (2 at 2.51, 4 at 2.52 and 2 at 2.55 Å), 2 Ge at 2.54 Å and 2 Nb at 2.55 Å [cuboctahedron]", "Ni5": "4 Ge (2 at 2.47 and 2 at 2.50 Å) and 8 Ni (4 at 2.50 and 4 at 2.52 Å) [cuboctahedron]", "Ge1 and Ge2": "12 Ni at 2.47 to 2.54 Å [cuboctahedron]"}, "shortest_distances_of_other_pairs_Å": {"Ge–Ge": 3.46, "Nb–Nb": 3.57, "Nb–Ge": 3.63}, "lowest_mixture_of_other_formulas": [{"formula": "Ni3Ge", "space_group": "Pm-3m", "share_of_atoms": 0.75, "formation_energy_eV_per_atom": -0.244, "structure_is_from": "the Materials Project"}, {"formula": "NbNi3", "space_group": "Pmmn", "share_of_atoms": 0.25, "formation_energy_eV_per_atom": -0.281, "structure_is_from": "the Materials Project"}], "energy_above_that_mixture_meV_per_atom": 5}, "structure": {"cell": {"a": 3.568, "c": 14.183}, "sites": [["Nb", "1a", 0, 0, 0], ["Ni", "1c", 0.5, 0.5, 0], ["Ni", "1d", 0.5, 0.5, 0.5], ["Ni", "2h", 0.5, 0.5, 0.2526], ["Ni", "4i", 0, 0.5, 0.1286], ["Ni", "4i", 0, 0.5, 0.3764], ["Ge", "1b", 0, 0, 0.5], ["Ge", "2g", 0, 0, 0.2558]], "relaxed_in": "r²SCAN", "before_relaxation": {"source": "a calculated one from the Alexandria database", "space_group": "P4/mmm", "cell": {"a": 3.61, "c": 14.37}, "sites": [["Nb", "1a", 0, 0, 0], ["Ni", "1c", 0.5, 0.5, 0], ["Ni", "1d", 0.5, 0.5, 0.5], ["Ni", "2h", 0.5, 0.5, 0.2524], ["Ni", "4i", 0, 0.5, 0.1285], ["Ni", "4i", 0, 0.5, 0.3764], ["Ge", "1b", 0, 0, 0.5], ["Ge", "2g", 0, 0, 0.2561]]}}, "notes_on_the_results": {"notes": ["The relaxed crystal is itself among the listed phases, one from Alexandria.", "No lower state came from starting with parallel or opposed spins."]}, "run_times": {"relaxation_and_ground_state": ["The learned potential PET-OMat, first guess at the structure, which DFT may not use (16 atoms): 16 s on 4 vCPUs (AMD EPYC).", "r²SCAN single point, 8 runs (16 atoms): from 16 s (200 k-points, light settings) to 56 s (196 k-points, spin-polarised, light settings) on 4 vCPUs (Intel Xeon), summing to 4.3 min.", "r²SCAN single point, 4 runs: from 17 s (16 atoms, 196 k-points, spin-polarised, light settings) to 57 s (32 atoms, 100 k-points, spin-polarised, light settings) on 16 vCPUs (Intel Xeon), summing to 2.5 min.", "r²SCAN relaxation (16 atoms, 256 k-points, 6 steps): 13 s on 16 vCPUs (AMD EPYC).", "r²SCAN single point with band energies (16 atoms, 256 k-points, bands at 141 k-points): 22 s on 16 vCPUs (Intel Xeon).", "Together these used 68 vCPU-minutes."]}}